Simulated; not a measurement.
{"formula": "NaSr4F10", "space_group": "C2/m", "property": "magnetic ordering temperature, exchange couplings and magnons", "method": {"name": "r²SCAN linear response, with a classical Monte Carlo", "program": "The DFT code and UppASD 6.0.2", "known_error": "Our tests had too few crystals with such spins to give its error."}, "notes": ["These values belong to the calculated collinear order, which may well not be the real one, and another order would have others.", "The spins are turned slightly, with all the electrons free to relax, and the energy is mapped on E = −Σ J e·e over pairs of unit vectors, so a positive J favours parallel spins.", "The response is on a k-mesh of 40 points, with 312 empty bands and a smearing of 0.05 eV.", "The Curie–Weiss temperature is much rougher than an ordering temperature, and can have the wrong sign where couplings compete.", "With the same couplings, quantum spins S would have mean-field and Curie–Weiss temperatures (S + 1)/S times as large as these classical ones.", "An element's sites are numbered as they come in the structure.", "The remaining notes are on the crystal's structure and ground state.", "Where the moments lie on non-metals, the gap in r²SCAN can be far narrower than a hybrid functional's.", "r²SCAN can choose the wrong magnetic order, or give one to a crystal that really has none."], "caution": "Some of these results are doubtful; see the notes after them.", "values": {"curie_temperature_K": null}, "structure": {"cell": {"a": 7.009, "b": 4.123, "c": 16.221, "beta": 95.37}, "sites": [["Na", "2a", 0, 0, 0], ["Sr", "4i", 0.1888, 0, 0.6038], ["Sr", "4i", 0.4336, 0, 0.189], ["F", "4i", 0.0876, 0, 0.1377], ["F", "4i", 0.1569, 0, 0.4483], ["F", "4i", 0.2206, 0, 0.7587], ["F", "4i", 0.3802, 0, 0.0281], ["F", "4i", 0.4654, 0, 0.3439]], "relaxed_in": "r²SCAN", "starting_structure": "a calculated one from the Alexandria database"}, "ground_state": {"method": "r²SCAN", "program": "dft", "energy_above_hull_meV_per_atom": 14, "magnetic_order": "ferromagnetic", "kind_of_order_is_decided_in_this_method": false}, "notes_on_the_results": {"notes": ["None of the figures below is given as a value, since its spins lie on molecules or small clusters, whose atoms turn together, and the model takes each atom for a spin of its own.", "In this calculation it is an insulator. Its spins are F4 0.50 μB, with what they induce around them.", "The chief couplings in meV, each with the first atom's number of such neighbours: F4–F4 +346.4 (1 at 1.98 Å), +1.8 (2 at 2.85 Å), −0.29 (4 at 4.07 Å), −0.04 (2 at 4.12 Å).", "All of one atom's couplings add up to: F4 +348 meV. The model fades them out between 7 and 14 Å, and each sum is of the faded ones, though the chief couplings are given whole.", "In the model this order is stable against every small turn, so no spiral, canting or other order lies lower.", "In a classical Monte Carlo (UppASD) it is disordered even at a twenty-fifth of the 1350 K of mean field, so no ordering temperature or magnons are given. Its couplings of over a twentieth of the strongest join the spins only into small groups. The Curie–Weiss temperature is +1350 K for these classical spins.", "The remaining notes are on the crystal's structure and ground state.", "The crystal's relaxation began in space group R-3m with 15 atoms in the primitive cell, and didn't keep that symmetry.", "The magnetic order is undecided, since an order that lay near or below parallel spins in rougher runs has no final run on this structure."]}, "run_times": {"this_property": ["r²SCAN single point (30 atoms, 32 k-points, spin-polarised, light settings): 15 s on 16 vCPUs (Intel Xeon).", "r²SCAN single point with exchange couplings (30 atoms, 40 k-points, spin-polarised): 6.3 min on 16 vCPUs (Intel Xeon).", "UppASD, classical Heisenberg Monte Carlo temperature scan with the model's ground state and spin waves (4 spins and 160 couplings per cell, supercells of some thousands of spins): 12 s on 16 vCPUs (AMD EPYC).", "Together these used 1.8 vCPU-hours."]}}